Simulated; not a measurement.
{"series": "Single H atoms in oxygen vacancies in amorphous In–Ga–Zn oxides with Ga:Zn = 1:1", "what_changes": "In's share of the cations, and the rate of cooling where the members' names differ in it", "about": "These values are gathered from the members' own records, and the series may have further members that aren't given here. A pair of members is compared in the methods that have both. The methods disagree on it if two put it in opposite orders, each by more than any stated margin, and it's otherwise too close to tell if one is within that margin. Signs are counted likewise. A percentage is null where the mean size is within the margin. Agreement between methods doesn't show that they're right.", "quantities": [{"quantity": "the share of sites that aren't at charge +1 with the Fermi level at the conduction edge, before any hop, in %", "methods_and_checks": ["Plane-wave PAW DFT, in periodic amorphous cells of about 72 metal atoms that a learned potential quenched and r²SCAN relaxed. r²SCAN found the structures, and the hybrids are single points there. DD-PBE0 has 1/ε∞ of exact exchange, and HISS is a double range-separated hybrid. \"HSE06, relaxed\" is no single point, but has each structure converged again in HSE06. At each charge DFT relaxed starting structures about the site, and for a full shell that stayed there a learned potential proposed more. The lowest form at the site was taken, which needn't be the lowest in the cell. Where hops were searched, it then settled, step by step, into any lower minimum that it reaches with its electrons kept, either over less than 0.2 eV or, if that minimum is no hop away, by a way no higher than its lowest hop. Values are for the settled form unless they say otherwise. Only forms with the H on metal were searched, and a hydroxyl beside trapped electrons may lie lower. Further electrons count as the defect's if a metal within 4.2 Å of the H has a good share of them, so their trap may be a new bond beside it. Some starts at −1 moved metals or an O by 1 to 3 Å to make room for one, and how fast such a form arises is unknown. The learned potential followed up only the first round of those starts, and only where that gave a new or lower form. A formation energy has the Fermi level at the conduction edge, counts O from ½O₂ and H from ½H₂ at rest, and has Kumagai and Oba's correction for a charge's images. A level (q/q′) is the Fermi level at which those charges tie. Levels are counted from the same method's conduction edge in the perfect cell, with its atoms at rest, so a negative one is in the gap and a positive one in the band. A site that traps nothing in r²SCAN counts as a donor in the hybrids too, in which no search was made. From each method's conduction edge, 29 levels lay on average 0.57 eV higher in r²SCAN than in the RPA with G₀W₀'s edge, and 0.40 higher in HSE06 (19 and 14% of G₀W₀'s gap). DD-PBE0's and HISS's differed from the RPA's by 2 and 5% of it (root mean squares), though their gaps are 17% wider. In a larger sample r²SCAN's offset from the RPA was about 60% greater in Ga₂O₃ than in In-rich films, and HSE06's 35% (from seven and eight levels), so both probably understate a fall in levels with Ga. Shallow forms may ionise in a larger cell, and are commonest in films with little Ga. We found no measured thermodynamic level or formation energy of this defect in an amorphous film, so those and their trends with composition are unchecked. In crystalline ZnO, r²SCAN makes H on an O site a shallow donor, as is observed. Five of hydrogen's harmonic wavenumbers in crystalline ZnO and In₂O₃ were 5.3% from measured ones in r²SCAN (root mean square, with the stretches' anharmonicity taken out), which just misses our bar of 5%. This defect's two were 8% low and 5% high. HSE06's gap of amorphous InGaZnO₄ is 21% under measured ones, and DD-PBE0's and HISS's are 8 to 9% over."], "members": [{"member": "In:Ga:Zn = 0:1:1, cooled at 10 K/ps", "note": "Of 24 sites.", "r²SCAN": 4.0, "HSE06": 25.0, "DD-PBE0": 92.0, "HISS": 79.0}, {"member": "In:Ga:Zn = 1:1:1, cooled at 10 K/ps", "note": "Of 48 sites.", "r²SCAN": 0.0, "HSE06": 0.0, "DD-PBE0": 8.0, "HISS": 6.0}, {"member": "In:Ga:Zn = 2:1:1, cooled at 10 K/ps", "note": "Of 24 sites.", "r²SCAN": 0.0, "HSE06": 0.0, "DD-PBE0": 8.0, "HISS": 8.0}, {"member": "In:Ga:Zn = 3:1:1, cooled at 10 K/ps", "note": "Of 24 sites.", "r²SCAN": 0.0, "HSE06": 0.0, "DD-PBE0": 0.0, "HISS": 0.0}, {"member": "In:Ga:Zn = 4:1:1, cooled at 10 K/ps", "note": "Of 21 sites.", "r²SCAN": 0.0, "HSE06": 0.0, "DD-PBE0": 0.0, "HISS": 0.0}, {"member": "In:Ga:Zn = 10:1:1, cooled at 30 K/ps", "note": "Of 21 sites.", "r²SCAN": 0.0, "HSE06": 0.0, "DD-PBE0": 0.0, "HISS": 0.0}], "agreement": {"margin": 15.0, "all methods": {"on_each_member's_sign": {"agree": 0, "disagree": 0, "too_close_to_tell": 6}, "on_each_pair's_order": {"agree": 0, "disagree": 0, "too_close_to_tell": 15}}, "HSE06 against r²SCAN": {"on_each_member's_sign": {"agree": 0, "disagree": 0, "too_close_to_tell": 6}, "on_each_pair's_order": {"agree": 0, "disagree": 0, "too_close_to_tell": 15}, "mean_difference": 3.5, "mean_absolute_difference_as_percent_of_the_mean_size": null, "mean_absolute_difference_in_changes_between_members_as_percent_of_their_mean_size": null}, "DD-PBE0 against r²SCAN": {"on_each_member's_sign": {"agree": 0, "disagree": 0, "too_close_to_tell": 6}, "on_each_pair's_order": {"agree": 0, "disagree": 0, "too_close_to_tell": 15}, "mean_difference": 17.3, "mean_absolute_difference_as_percent_of_the_mean_size": null, "mean_absolute_difference_in_changes_between_members_as_percent_of_their_mean_size": null}, "HISS against r²SCAN": {"on_each_member's_sign": {"agree": 0, "disagree": 0, "too_close_to_tell": 6}, "on_each_pair's_order": {"agree": 0, "disagree": 0, "too_close_to_tell": 15}, "mean_difference": 14.8, "mean_absolute_difference_as_percent_of_the_mean_size": null, "mean_absolute_difference_in_changes_between_members_as_percent_of_their_mean_size": null}}}, {"quantity": "the mean over sites of the level (+1/−1) from the conduction edge, in eV", "methods_and_checks": ["Plane-wave PAW DFT, in periodic amorphous cells of about 72 metal atoms that a learned potential quenched and r²SCAN relaxed. r²SCAN found the structures, and the hybrids are single points there. DD-PBE0 has 1/ε∞ of exact exchange, and HISS is a double range-separated hybrid. \"HSE06, relaxed\" is no single point, but has each structure converged again in HSE06. At each charge DFT relaxed starting structures about the site, and for a full shell that stayed there a learned potential proposed more. The lowest form at the site was taken, which needn't be the lowest in the cell. Where hops were searched, it then settled, step by step, into any lower minimum that it reaches with its electrons kept, either over less than 0.2 eV or, if that minimum is no hop away, by a way no higher than its lowest hop. Values are for the settled form unless they say otherwise. Only forms with the H on metal were searched, and a hydroxyl beside trapped electrons may lie lower. Further electrons count as the defect's if a metal within 4.2 Å of the H has a good share of them, so their trap may be a new bond beside it. Some starts at −1 moved metals or an O by 1 to 3 Å to make room for one, and how fast such a form arises is unknown. The learned potential followed up only the first round of those starts, and only where that gave a new or lower form. A formation energy has the Fermi level at the conduction edge, counts O from ½O₂ and H from ½H₂ at rest, and has Kumagai and Oba's correction for a charge's images. A level (q/q′) is the Fermi level at which those charges tie. Levels are counted from the same method's conduction edge in the perfect cell, with its atoms at rest, so a negative one is in the gap and a positive one in the band. A site that has no such form, as one that traps nothing, has no value. Two sites of a cell that give the same values, as where they lead to one form, count once. The methods share their sites, so they can agree on a difference that is only the sites' scatter, and the margin is only about one standard error of a difference. From each method's conduction edge, 29 levels lay on average 0.57 eV higher in r²SCAN than in the RPA with G₀W₀'s edge, and 0.40 higher in HSE06 (19 and 14% of G₀W₀'s gap). DD-PBE0's and HISS's differed from the RPA's by 2 and 5% of it (root mean squares), though their gaps are 17% wider. In a larger sample r²SCAN's offset from the RPA was about 60% greater in Ga₂O₃ than in In-rich films, and HSE06's 35% (from seven and eight levels), so both probably understate a fall in levels with Ga. Shallow forms may ionise in a larger cell, and are commonest in films with little Ga. We found no measured thermodynamic level or formation energy of this defect in an amorphous film, so those and their trends with composition are unchecked. In crystalline ZnO, r²SCAN makes H on an O site a shallow donor, as is observed. Five of hydrogen's harmonic wavenumbers in crystalline ZnO and In₂O₃ were 5.3% from measured ones in r²SCAN (root mean square, with the stretches' anharmonicity taken out), which just misses our bar of 5%. This defect's two were 8% low and 5% high. HSE06's gap of amorphous InGaZnO₄ is 21% under measured ones, and DD-PBE0's and HISS's are 8 to 9% over."], "members": [{"member": "In:Ga:Zn = 0:1:1, cooled at 10 K/ps", "note": "Over 23 of 24 sites, with a standard error of about 0.04. At 1 of those 23 sites it rests on a form that is shallow in r²SCAN, with a filled level over the conduction edge or within 0.3 eV of it, and half or more of such forms ionised in a larger cell.", "r²SCAN": 0.36, "HSE06": 0.1, "DD-PBE0": -0.4, "HISS": -0.21, "HSE06, relaxed": 0.08}, {"member": "In:Ga:Zn = 1:1:1, cooled at 10 K/ps", "note": "Over 46 of 48 sites, with a standard error of about 0.04. At 24 of those 46 sites it rests on a form that is shallow in r²SCAN, with a filled level over the conduction edge or within 0.3 eV of it, and half or more of such forms ionised in a larger cell.", "r²SCAN": 0.88, "HSE06": 0.69, "DD-PBE0": 0.3, "HISS": 0.42, "HSE06, relaxed": 0.65}, {"member": "In:Ga:Zn = 2:1:1, cooled at 10 K/ps", "note": "Over 22 of 24 sites, with a standard error of about 0.07. At 1 of the film's sites the form at charge −1 lies over 1 eV above another trap that its search found, and such sites raise the mean. At 15 of those 22 sites it rests on a form that is shallow in r²SCAN, with a filled level over the conduction edge or within 0.3 eV of it, and half or more of such forms ionised in a larger cell.", "r²SCAN": 0.94, "HSE06": 0.77, "DD-PBE0": 0.41, "HISS": 0.49, "HSE06, relaxed": 0.72}, {"member": "In:Ga:Zn = 3:1:1, cooled at 10 K/ps", "note": "Over 24 of 24 sites, with a standard error of about 0.06. At 1 of the film's sites the form at charge −1 lies over 1 eV above another trap that its search found, and such sites raise the mean. At 19 of those 24 sites it rests on a form that is shallow in r²SCAN, with a filled level over the conduction edge or within 0.3 eV of it, and half or more of such forms ionised in a larger cell.", "r²SCAN": 1.09, "HSE06": 0.93, "DD-PBE0": 0.59, "HISS": 0.64, "HSE06, relaxed": 0.88}, {"member": "In:Ga:Zn = 4:1:1, cooled at 10 K/ps", "note": "Over 18 of 21 sites, with a standard error of about 0.06. At 2 of the film's sites the form at charge −1 lies over 1 eV above another trap that its search found, and such sites raise the mean. At 13 of those 18 sites it rests on a form that is shallow in r²SCAN, with a filled level over the conduction edge or within 0.3 eV of it, and half or more of such forms ionised in a larger cell.", "r²SCAN": 1.09, "HSE06": 0.92, "DD-PBE0": 0.6, "HISS": 0.63, "HSE06, relaxed": 0.87}, {"member": "In:Ga:Zn = 10:1:1, cooled at 30 K/ps", "note": "Over 17 of 21 sites, with a standard error of about 0.07. At 2 of the film's sites the form at charge −1 lies over 1 eV above another trap that its search found, and such sites raise the mean. At 13 of those 17 sites it rests on a form that is shallow in r²SCAN, with a filled level over the conduction edge or within 0.3 eV of it, and half or more of such forms ionised in a larger cell.", "r²SCAN": 1.13, "HSE06": 0.97, "DD-PBE0": 0.67, "HISS": 0.67, "HSE06, relaxed": 0.92}], "agreement": {"margin": 0.09, "all methods": {"on_each_member's_sign": {"agree": 5, "disagree": 1}, "on_each_pair's_order": {"agree": 11, "disagree": 0, "too_close_to_tell": 4}}, "HSE06 against r²SCAN": {"on_each_member's_sign": {"agree": 6, "disagree": 0}, "on_each_pair's_order": {"agree": 11, "disagree": 0, "too_close_to_tell": 4}, "mean_difference": -0.185, "mean_absolute_difference_as_percent_of_the_mean_size": 20.2, "mean_absolute_difference_in_changes_between_members_as_percent_of_their_mean_size": 12.7}, "DD-PBE0 against r²SCAN": {"on_each_member's_sign": {"agree": 5, "disagree": 1}, "on_each_pair's_order": {"agree": 11, "disagree": 0, "too_close_to_tell": 4}, "mean_difference": -0.553, "mean_absolute_difference_as_percent_of_the_mean_size": 60.5, "mean_absolute_difference_in_changes_between_members_as_percent_of_their_mean_size": 38.9}, "HISS against r²SCAN": {"on_each_member's_sign": {"agree": 5, "disagree": 1}, "on_each_pair's_order": {"agree": 11, "disagree": 0, "too_close_to_tell": 4}, "mean_difference": -0.475, "mean_absolute_difference_as_percent_of_the_mean_size": 51.9, "mean_absolute_difference_in_changes_between_members_as_percent_of_their_mean_size": 13.6}, "HSE06, relaxed against r²SCAN": {"on_each_member's_sign": {"agree": 5, "disagree": 0, "too_close_to_tell": 1}, "on_each_pair's_order": {"agree": 11, "disagree": 0, "too_close_to_tell": 4}, "mean_difference": -0.228, "mean_absolute_difference_as_percent_of_the_mean_size": 25.0, "mean_absolute_difference_in_changes_between_members_as_percent_of_their_mean_size": 8.9}}}, {"quantity": "the mean over sites of the level (+1/−1) from the conduction edge once each charge has made the most downhill of its lowest few hops, if any, in eV", "methods_and_checks": ["Plane-wave PAW DFT, in periodic amorphous cells of about 72 metal atoms that a learned potential quenched and r²SCAN relaxed. r²SCAN found the structures, and the hybrids are single points there. DD-PBE0 has 1/ε∞ of exact exchange, and HISS is a double range-separated hybrid. \"HSE06, relaxed\" is no single point, but has each structure converged again in HSE06. At each charge DFT relaxed starting structures about the site, and for a full shell that stayed there a learned potential proposed more. The lowest form at the site was taken, which needn't be the lowest in the cell. Where hops were searched, it then settled, step by step, into any lower minimum that it reaches with its electrons kept, either over less than 0.2 eV or, if that minimum is no hop away, by a way no higher than its lowest hop. Values are for the settled form unless they say otherwise. Only forms with the H on metal were searched, and a hydroxyl beside trapped electrons may lie lower. Further electrons count as the defect's if a metal within 4.2 Å of the H has a good share of them, so their trap may be a new bond beside it. Some starts at −1 moved metals or an O by 1 to 3 Å to make room for one, and how fast such a form arises is unknown. The learned potential followed up only the first round of those starts, and only where that gave a new or lower form. A formation energy has the Fermi level at the conduction edge, counts O from ½O₂ and H from ½H₂ at rest, and has Kumagai and Oba's correction for a charge's images. A level (q/q′) is the Fermi level at which those charges tie. Levels are counted from the same method's conduction edge in the perfect cell, with its atoms at rest, so a negative one is in the gap and a positive one in the band. A site that has no such form, as one that traps nothing, has no value. Two sites of a cell that give the same values, as where they lead to one form, count once. The methods share their sites, so they can agree on a difference that is only the sites' scatter, and the margin is only about one standard error of a difference. From each method's conduction edge, 29 levels lay on average 0.57 eV higher in r²SCAN than in the RPA with G₀W₀'s edge, and 0.40 higher in HSE06 (19 and 14% of G₀W₀'s gap). DD-PBE0's and HISS's differed from the RPA's by 2 and 5% of it (root mean squares), though their gaps are 17% wider. In a larger sample r²SCAN's offset from the RPA was about 60% greater in Ga₂O₃ than in In-rich films, and HSE06's 35% (from seven and eight levels), so both probably understate a fall in levels with Ga. Shallow forms may ionise in a larger cell, and are commonest in films with little Ga. We found no measured thermodynamic level or formation energy of this defect in an amorphous film, so those and their trends with composition are unchecked. In crystalline ZnO, r²SCAN makes H on an O site a shallow donor, as is observed. Five of hydrogen's harmonic wavenumbers in crystalline ZnO and In₂O₃ were 5.3% from measured ones in r²SCAN (root mean square, with the stretches' anharmonicity taken out), which just misses our bar of 5%. This defect's two were 8% low and 5% high. HSE06's gap of amorphous InGaZnO₄ is 21% under measured ones, and DD-PBE0's and HISS's are 8 to 9% over."], "members": [{"member": "In:Ga:Zn = 0:1:1, cooled at 10 K/ps", "note": "Over 23 of 24 sites, with a standard error of about 0.05. At 1 of those 23 sites it rests on a form that is shallow in r²SCAN, with a filled level over the conduction edge or within 0.3 eV of it, and half or more of such forms ionised in a larger cell.", "r²SCAN": 0.4, "HSE06": 0.15, "DD-PBE0": -0.36, "HISS": -0.19, "HSE06, relaxed": 0.13}, {"member": "In:Ga:Zn = 1:1:1, cooled at 10 K/ps", "note": "Over 45 of 48 sites, with a standard error of about 0.04. At 23 of those 45 sites it rests on a form that is shallow in r²SCAN, with a filled level over the conduction edge or within 0.3 eV of it, and half or more of such forms ionised in a larger cell.", "r²SCAN": 0.95, "HSE06": 0.76, "DD-PBE0": 0.37, "HISS": 0.47, "HSE06, relaxed": 0.73}, {"member": "In:Ga:Zn = 2:1:1, cooled at 10 K/ps", "note": "Over 22 of 24 sites, with a standard error of about 0.06. At 1 of the film's sites the form at charge −1 lies over 1 eV above another trap that its search found, and such sites raise the mean. At 15 of those 22 sites it rests on a form that is shallow in r²SCAN, with a filled level over the conduction edge or within 0.3 eV of it, and half or more of such forms ionised in a larger cell.", "r²SCAN": 1.04, "HSE06": 0.89, "DD-PBE0": 0.53, "HISS": 0.57, "HSE06, relaxed": 0.84}, {"member": "In:Ga:Zn = 3:1:1, cooled at 10 K/ps", "note": "Over 24 of 24 sites, with a standard error of about 0.05. At 1 of the film's sites the form at charge −1 lies over 1 eV above another trap that its search found, and such sites raise the mean. At 19 of those 24 sites it rests on a form that is shallow in r²SCAN, with a filled level over the conduction edge or within 0.3 eV of it, and half or more of such forms ionised in a larger cell.", "r²SCAN": 1.18, "HSE06": 1.03, "DD-PBE0": 0.69, "HISS": 0.71, "HSE06, relaxed": 0.98}, {"member": "In:Ga:Zn = 4:1:1, cooled at 10 K/ps", "note": "Over 18 of 21 sites, with a standard error of about 0.06. At 2 of the film's sites the form at charge −1 lies over 1 eV above another trap that its search found, and such sites raise the mean. At 13 of those 18 sites it rests on a form that is shallow in r²SCAN, with a filled level over the conduction edge or within 0.3 eV of it, and half or more of such forms ionised in a larger cell.", "r²SCAN": 1.13, "HSE06": 0.98, "DD-PBE0": 0.65, "HISS": 0.65, "HSE06, relaxed": 0.93}, {"member": "In:Ga:Zn = 10:1:1, cooled at 30 K/ps", "note": "Over 17 of 21 sites, with a standard error of about 0.07. At 2 of the film's sites the form at charge −1 lies over 1 eV above another trap that its search found, and such sites raise the mean. At 13 of those 17 sites it rests on a form that is shallow in r²SCAN, with a filled level over the conduction edge or within 0.3 eV of it, and half or more of such forms ionised in a larger cell.", "r²SCAN": 1.3, "HSE06": 1.16, "DD-PBE0": 0.86, "HISS": 0.8, "HSE06, relaxed": 1.11}], "agreement": {"margin": 0.09, "all methods": {"on_each_member's_sign": {"agree": 5, "disagree": 1}, "on_each_pair's_order": {"agree": 11, "disagree": 0, "too_close_to_tell": 4}}, "HSE06 against r²SCAN": {"on_each_member's_sign": {"agree": 6, "disagree": 0}, "on_each_pair's_order": {"agree": 12, "disagree": 0, "too_close_to_tell": 3}, "mean_difference": -0.172, "mean_absolute_difference_as_percent_of_the_mean_size": 17.2, "mean_absolute_difference_in_changes_between_members_as_percent_of_their_mean_size": 12.7}, "DD-PBE0 against r²SCAN": {"on_each_member's_sign": {"agree": 5, "disagree": 1}, "on_each_pair's_order": {"agree": 12, "disagree": 0, "too_close_to_tell": 3}, "mean_difference": -0.543, "mean_absolute_difference_as_percent_of_the_mean_size": 54.3, "mean_absolute_difference_in_changes_between_members_as_percent_of_their_mean_size": 36.4}, "HISS against r²SCAN": {"on_each_member's_sign": {"agree": 5, "disagree": 1}, "on_each_pair's_order": {"agree": 11, "disagree": 0, "too_close_to_tell": 4}, "mean_difference": -0.498, "mean_absolute_difference_as_percent_of_the_mean_size": 49.8, "mean_absolute_difference_in_changes_between_members_as_percent_of_their_mean_size": 13.1}, "HSE06, relaxed against r²SCAN": {"on_each_member's_sign": {"agree": 6, "disagree": 0}, "on_each_pair's_order": {"agree": 12, "disagree": 0, "too_close_to_tell": 3}, "mean_difference": -0.213, "mean_absolute_difference_as_percent_of_the_mean_size": 21.3, "mean_absolute_difference_in_changes_between_members_as_percent_of_their_mean_size": 8.7}}}, {"quantity": "the mean over sites of the formation energy at charge +1, in eV", "methods_and_checks": ["Plane-wave PAW DFT, in periodic amorphous cells of about 72 metal atoms that a learned potential quenched and r²SCAN relaxed. r²SCAN found the structures, and the hybrids are single points there. DD-PBE0 has 1/ε∞ of exact exchange, and HISS is a double range-separated hybrid. \"HSE06, relaxed\" is no single point, but has each structure converged again in HSE06. At each charge DFT relaxed starting structures about the site, and for a full shell that stayed there a learned potential proposed more. The lowest form at the site was taken, which needn't be the lowest in the cell. Where hops were searched, it then settled, step by step, into any lower minimum that it reaches with its electrons kept, either over less than 0.2 eV or, if that minimum is no hop away, by a way no higher than its lowest hop. Values are for the settled form unless they say otherwise. Only forms with the H on metal were searched, and a hydroxyl beside trapped electrons may lie lower. Further electrons count as the defect's if a metal within 4.2 Å of the H has a good share of them, so their trap may be a new bond beside it. Some starts at −1 moved metals or an O by 1 to 3 Å to make room for one, and how fast such a form arises is unknown. The learned potential followed up only the first round of those starts, and only where that gave a new or lower form. A formation energy has the Fermi level at the conduction edge, counts O from ½O₂ and H from ½H₂ at rest, and has Kumagai and Oba's correction for a charge's images. A level (q/q′) is the Fermi level at which those charges tie. Levels are counted from the same method's conduction edge in the perfect cell, with its atoms at rest, so a negative one is in the gap and a positive one in the band. A site that has no such form, as one that traps nothing, has no value. Two sites of a cell that give the same values, as where they lead to one form, count once. The methods share their sites, so they can agree on a difference that is only the sites' scatter, and the margin is only about one standard error of a difference. From each method's conduction edge, 29 levels lay on average 0.57 eV higher in r²SCAN than in the RPA with G₀W₀'s edge, and 0.40 higher in HSE06 (19 and 14% of G₀W₀'s gap). DD-PBE0's and HISS's differed from the RPA's by 2 and 5% of it (root mean squares), though their gaps are 17% wider. In a larger sample r²SCAN's offset from the RPA was about 60% greater in Ga₂O₃ than in In-rich films, and HSE06's 35% (from seven and eight levels), so both probably understate a fall in levels with Ga. Shallow forms may ionise in a larger cell, and are commonest in films with little Ga. We found no measured thermodynamic level or formation energy of this defect in an amorphous film, so those and their trends with composition are unchecked. In crystalline ZnO, r²SCAN makes H on an O site a shallow donor, as is observed. Five of hydrogen's harmonic wavenumbers in crystalline ZnO and In₂O₃ were 5.3% from measured ones in r²SCAN (root mean square, with the stretches' anharmonicity taken out), which just misses our bar of 5%. This defect's two were 8% low and 5% high. HSE06's gap of amorphous InGaZnO₄ is 21% under measured ones, and DD-PBE0's and HISS's are 8 to 9% over."], "members": [{"member": "In:Ga:Zn = 0:1:1, cooled at 10 K/ps", "note": "Over 24 of 24 sites, with a standard error of about 0.08.", "r²SCAN": 3.76, "HSE06": 3.92, "DD-PBE0": 4.5, "HISS": 4.56, "HSE06, relaxed": 3.93}, {"member": "In:Ga:Zn = 1:1:1, cooled at 10 K/ps", "note": "Over 46 of 48 sites, with a standard error of about 0.05.", "r²SCAN": 3.04, "HSE06": 3.08, "DD-PBE0": 3.51, "HISS": 3.67, "HSE06, relaxed": 3.11}, {"member": "In:Ga:Zn = 2:1:1, cooled at 10 K/ps", "note": "Over 24 of 24 sites, with a standard error of about 0.08.", "r²SCAN": 3.04, "HSE06": 3.07, "DD-PBE0": 3.46, "HISS": 3.72, "HSE06, relaxed": 3.11}, {"member": "In:Ga:Zn = 3:1:1, cooled at 10 K/ps", "note": "Over 24 of 24 sites, with a standard error of about 0.09.", "r²SCAN": 2.71, "HSE06": 2.67, "DD-PBE0": 3.03, "HISS": 3.26, "HSE06, relaxed": 2.71}, {"member": "In:Ga:Zn = 4:1:1, cooled at 10 K/ps", "note": "Over 21 of 21 sites, with a standard error of about 0.08.", "r²SCAN": 2.91, "HSE06": 2.91, "DD-PBE0": 3.25, "HISS": 3.54, "HSE06, relaxed": 2.95}, {"member": "In:Ga:Zn = 10:1:1, cooled at 30 K/ps", "note": "Over 19 of 21 sites, with a standard error of about 0.07.", "r²SCAN": 2.75, "HSE06": 2.69, "DD-PBE0": 2.99, "HISS": 3.27, "HSE06, relaxed": 2.73}], "agreement": {"margin": 0.13, "all methods": {"on_each_member's_sign": {"agree": 6, "disagree": 0}, "on_each_pair's_order": {"agree": 11, "disagree": 0, "too_close_to_tell": 4}}, "HSE06 against r²SCAN": {"on_each_member's_sign": {"agree": 6, "disagree": 0}, "on_each_pair's_order": {"agree": 11, "disagree": 0, "too_close_to_tell": 4}, "mean_difference": 0.0217, "mean_absolute_difference_as_percent_of_the_mean_size": 1.8, "mean_absolute_difference_in_changes_between_members_as_percent_of_their_mean_size": 21.9}, "DD-PBE0 against r²SCAN": {"on_each_member's_sign": {"agree": 6, "disagree": 0}, "on_each_pair's_order": {"agree": 11, "disagree": 0, "too_close_to_tell": 4}, "mean_difference": 0.422, "mean_absolute_difference_as_percent_of_the_mean_size": 13.9, "mean_absolute_difference_in_changes_between_members_as_percent_of_their_mean_size": 48.5}, "HISS against r²SCAN": {"on_each_member's_sign": {"agree": 6, "disagree": 0}, "on_each_pair's_order": {"agree": 11, "disagree": 0, "too_close_to_tell": 4}, "mean_difference": 0.635, "mean_absolute_difference_as_percent_of_the_mean_size": 20.9, "mean_absolute_difference_in_changes_between_members_as_percent_of_their_mean_size": 28.6}, "HSE06, relaxed against r²SCAN": {"on_each_member's_sign": {"agree": 6, "disagree": 0}, "on_each_pair's_order": {"agree": 11, "disagree": 0, "too_close_to_tell": 4}, "mean_difference": 0.055, "mean_absolute_difference_as_percent_of_the_mean_size": 2.0, "mean_absolute_difference_in_changes_between_members_as_percent_of_their_mean_size": 19.0}}}, {"quantity": "the mean over sites of the formation energy at charge −1, in eV", "methods_and_checks": ["Plane-wave PAW DFT, in periodic amorphous cells of about 72 metal atoms that a learned potential quenched and r²SCAN relaxed. r²SCAN found the structures, and the hybrids are single points there. DD-PBE0 has 1/ε∞ of exact exchange, and HISS is a double range-separated hybrid. \"HSE06, relaxed\" is no single point, but has each structure converged again in HSE06. At each charge DFT relaxed starting structures about the site, and for a full shell that stayed there a learned potential proposed more. The lowest form at the site was taken, which needn't be the lowest in the cell. Where hops were searched, it then settled, step by step, into any lower minimum that it reaches with its electrons kept, either over less than 0.2 eV or, if that minimum is no hop away, by a way no higher than its lowest hop. Values are for the settled form unless they say otherwise. Only forms with the H on metal were searched, and a hydroxyl beside trapped electrons may lie lower. Further electrons count as the defect's if a metal within 4.2 Å of the H has a good share of them, so their trap may be a new bond beside it. Some starts at −1 moved metals or an O by 1 to 3 Å to make room for one, and how fast such a form arises is unknown. The learned potential followed up only the first round of those starts, and only where that gave a new or lower form. A formation energy has the Fermi level at the conduction edge, counts O from ½O₂ and H from ½H₂ at rest, and has Kumagai and Oba's correction for a charge's images. A level (q/q′) is the Fermi level at which those charges tie. Levels are counted from the same method's conduction edge in the perfect cell, with its atoms at rest, so a negative one is in the gap and a positive one in the band. A site that has no such form, as one that traps nothing, has no value. Two sites of a cell that give the same values, as where they lead to one form, count once. The methods share their sites, so they can agree on a difference that is only the sites' scatter, and the margin is only about one standard error of a difference. From each method's conduction edge, 29 levels lay on average 0.57 eV higher in r²SCAN than in the RPA with G₀W₀'s edge, and 0.40 higher in HSE06 (19 and 14% of G₀W₀'s gap). DD-PBE0's and HISS's differed from the RPA's by 2 and 5% of it (root mean squares), though their gaps are 17% wider. In a larger sample r²SCAN's offset from the RPA was about 60% greater in Ga₂O₃ than in In-rich films, and HSE06's 35% (from seven and eight levels), so both probably understate a fall in levels with Ga. Shallow forms may ionise in a larger cell, and are commonest in films with little Ga. We found no measured thermodynamic level or formation energy of this defect in an amorphous film, so those and their trends with composition are unchecked. In crystalline ZnO, r²SCAN makes H on an O site a shallow donor, as is observed. Five of hydrogen's harmonic wavenumbers in crystalline ZnO and In₂O₃ were 5.3% from measured ones in r²SCAN (root mean square, with the stretches' anharmonicity taken out), which just misses our bar of 5%. This defect's two were 8% low and 5% high. HSE06's gap of amorphous InGaZnO₄ is 21% under measured ones, and DD-PBE0's and HISS's are 8 to 9% over."], "members": [{"member": "In:Ga:Zn = 0:1:1, cooled at 10 K/ps", "note": "Over 23 of 24 sites, with a standard error of about 0.08. At 1 of those 23 sites it rests on a form that is shallow in r²SCAN, with a filled level over the conduction edge or within 0.3 eV of it, and half or more of such forms ionised in a larger cell.", "r²SCAN": 4.49, "HSE06": 4.14, "DD-PBE0": 3.72, "HISS": 4.15, "HSE06, relaxed": 4.11}, {"member": "In:Ga:Zn = 1:1:1, cooled at 10 K/ps", "note": "Over 47 of 48 sites, with a standard error of about 0.07. At 25 of those 47 sites it rests on a form that is shallow in r²SCAN, with a filled level over the conduction edge or within 0.3 eV of it, and half or more of such forms ionised in a larger cell.", "r²SCAN": 4.81, "HSE06": 4.46, "DD-PBE0": 4.11, "HISS": 4.51, "HSE06, relaxed": 4.42}, {"member": "In:Ga:Zn = 2:1:1, cooled at 10 K/ps", "note": "Over 22 of 24 sites, with a standard error of about 0.10. At 1 of the film's sites the form at charge −1 lies over 1 eV above another trap that its search found, and such sites raise the mean. At 15 of those 22 sites it rests on a form that is shallow in r²SCAN, with a filled level over the conduction edge or within 0.3 eV of it, and half or more of such forms ionised in a larger cell.", "r²SCAN": 4.95, "HSE06": 4.63, "DD-PBE0": 4.3, "HISS": 4.72, "HSE06, relaxed": 4.57}, {"member": "In:Ga:Zn = 3:1:1, cooled at 10 K/ps", "note": "Over 24 of 24 sites, with a standard error of about 0.11. At 1 of the film's sites the form at charge −1 lies over 1 eV above another trap that its search found, and such sites raise the mean. At 19 of those 24 sites it rests on a form that is shallow in r²SCAN, with a filled level over the conduction edge or within 0.3 eV of it, and half or more of such forms ionised in a larger cell.", "r²SCAN": 4.89, "HSE06": 4.53, "DD-PBE0": 4.21, "HISS": 4.54, "HSE06, relaxed": 4.48}, {"member": "In:Ga:Zn = 4:1:1, cooled at 10 K/ps", "note": "Over 18 of 21 sites, with a standard error of about 0.12. At 2 of the film's sites the form at charge −1 lies over 1 eV above another trap that its search found, and such sites raise the mean. At 13 of those 18 sites it rests on a form that is shallow in r²SCAN, with a filled level over the conduction edge or within 0.3 eV of it, and half or more of such forms ionised in a larger cell.", "r²SCAN": 5.06, "HSE06": 4.71, "DD-PBE0": 4.4, "HISS": 4.76, "HSE06, relaxed": 4.65}, {"member": "In:Ga:Zn = 10:1:1, cooled at 30 K/ps", "note": "Over 18 of 21 sites, with a standard error of about 0.13. At 2 of the film's sites the form at charge −1 lies over 1 eV above another trap that its search found, and such sites raise the mean. At 14 of those 18 sites it rests on a form that is shallow in r²SCAN, with a filled level over the conduction edge or within 0.3 eV of it, and half or more of such forms ionised in a larger cell.", "r²SCAN": 5.03, "HSE06": 4.65, "DD-PBE0": 4.36, "HISS": 4.65, "HSE06, relaxed": 4.61}], "agreement": {"margin": 0.18, "all methods": {"on_each_member's_sign": {"agree": 6, "disagree": 0}, "on_each_pair's_order": {"agree": 6, "disagree": 0, "too_close_to_tell": 9}}, "HSE06 against r²SCAN": {"on_each_member's_sign": {"agree": 6, "disagree": 0}, "on_each_pair's_order": {"agree": 7, "disagree": 0, "too_close_to_tell": 8}, "mean_difference": -0.352, "mean_absolute_difference_as_percent_of_the_mean_size": 7.2, "mean_absolute_difference_in_changes_between_members_as_percent_of_their_mean_size": 9.2}, "DD-PBE0 against r²SCAN": {"on_each_member's_sign": {"agree": 6, "disagree": 0}, "on_each_pair's_order": {"agree": 7, "disagree": 0, "too_close_to_tell": 8}, "mean_difference": -0.688, "mean_absolute_difference_as_percent_of_the_mean_size": 14.1, "mean_absolute_difference_in_changes_between_members_as_percent_of_their_mean_size": 20.4}, "HISS against r²SCAN": {"on_each_member's_sign": {"agree": 6, "disagree": 0}, "on_each_pair's_order": {"agree": 6, "disagree": 0, "too_close_to_tell": 9}, "mean_difference": -0.317, "mean_absolute_difference_as_percent_of_the_mean_size": 6.5, "mean_absolute_difference_in_changes_between_members_as_percent_of_their_mean_size": 26.3}, "HSE06, relaxed against r²SCAN": {"on_each_member's_sign": {"agree": 6, "disagree": 0}, "on_each_pair's_order": {"agree": 7, "disagree": 0, "too_close_to_tell": 8}, "mean_difference": -0.398, "mean_absolute_difference_as_percent_of_the_mean_size": 8.2, "mean_absolute_difference_in_changes_between_members_as_percent_of_their_mean_size": 8.7}}}, {"quantity": "the mean over sites of the trapped electrons' Kohn–Sham level, where it's the highest filled one, at charge −1, from the conduction edge, in eV", "methods_and_checks": ["Plane-wave PAW DFT, in periodic amorphous cells of about 72 metal atoms that a learned potential quenched and r²SCAN relaxed. r²SCAN found the structures, and the hybrids are single points there. DD-PBE0 has 1/ε∞ of exact exchange, and HISS is a double range-separated hybrid. \"HSE06, relaxed\" is no single point, but has each structure converged again in HSE06. At each charge DFT relaxed starting structures about the site, and for a full shell that stayed there a learned potential proposed more. The lowest form at the site was taken, which needn't be the lowest in the cell. Where hops were searched, it then settled, step by step, into any lower minimum that it reaches with its electrons kept, either over less than 0.2 eV or, if that minimum is no hop away, by a way no higher than its lowest hop. Values are for the settled form unless they say otherwise. Only forms with the H on metal were searched, and a hydroxyl beside trapped electrons may lie lower. Further electrons count as the defect's if a metal within 4.2 Å of the H has a good share of them, so their trap may be a new bond beside it. Some starts at −1 moved metals or an O by 1 to 3 Å to make room for one, and how fast such a form arises is unknown. The learned potential followed up only the first round of those starts, and only where that gave a new or lower form. A formation energy has the Fermi level at the conduction edge, counts O from ½O₂ and H from ½H₂ at rest, and has Kumagai and Oba's correction for a charge's images. A level (q/q′) is the Fermi level at which those charges tie. Levels are counted from the same method's conduction edge in the perfect cell, with its atoms at rest, so a negative one is in the gap and a positive one in the band. A site that has no such form, as one that traps nothing, has no value. Two sites of a cell that give the same values, as where they lead to one form, count once. The methods share their sites, so they can agree on a difference that is only the sites' scatter, and the margin is only about one standard error of a difference. From each method's conduction edge, 29 levels lay on average 0.57 eV higher in r²SCAN than in the RPA with G₀W₀'s edge, and 0.40 higher in HSE06 (19 and 14% of G₀W₀'s gap). DD-PBE0's and HISS's differed from the RPA's by 2 and 5% of it (root mean squares), though their gaps are 17% wider. In a larger sample r²SCAN's offset from the RPA was about 60% greater in Ga₂O₃ than in In-rich films, and HSE06's 35% (from seven and eight levels), so both probably understate a fall in levels with Ga. Shallow forms may ionise in a larger cell, and are commonest in films with little Ga. We found no measured thermodynamic level or formation energy of this defect in an amorphous film, so those and their trends with composition are unchecked. In crystalline ZnO, r²SCAN makes H on an O site a shallow donor, as is observed. Five of hydrogen's harmonic wavenumbers in crystalline ZnO and In₂O₃ were 5.3% from measured ones in r²SCAN (root mean square, with the stretches' anharmonicity taken out), which just misses our bar of 5%. This defect's two were 8% low and 5% high. HSE06's gap of amorphous InGaZnO₄ is 21% under measured ones, and DD-PBE0's and HISS's are 8 to 9% over."], "members": [{"member": "In:Ga:Zn = 0:1:1, cooled at 10 K/ps", "note": "Over 23 of 24 sites, with a standard error of about 0.07. It leaves out any site whose level is buried in the valence band in one of these methods, and so may be too shallow. At 1 of those 23 sites it rests on a form that is shallow in r²SCAN, with a filled level over the conduction edge or within 0.3 eV of it, and half or more of such forms ionised in a larger cell.", "r²SCAN": -0.91, "HSE06": -1.69, "DD-PBE0": -2.81, "HISS": -2.32, "HSE06, relaxed": -1.68}, {"member": "In:Ga:Zn = 1:1:1, cooled at 10 K/ps", "note": "Over 46 of 48 sites, with a standard error of about 0.06. It leaves out any site whose level is buried in the valence band in one of these methods, and so may be too shallow. At 25 of those 46 sites it rests on a form that is shallow in r²SCAN, with a filled level over the conduction edge or within 0.3 eV of it, and half or more of such forms ionised in a larger cell.", "r²SCAN": -0.3, "HSE06": -0.9, "DD-PBE0": -1.74, "HISS": -1.41, "HSE06, relaxed": -0.98}, {"member": "In:Ga:Zn = 2:1:1, cooled at 10 K/ps", "note": "Over 22 of 24 sites, with a standard error of about 0.09. It leaves out any site whose level is buried in the valence band in one of these methods, and so may be too shallow. At 15 of those 22 sites it rests on a form that is shallow in r²SCAN, with a filled level over the conduction edge or within 0.3 eV of it, and half or more of such forms ionised in a larger cell.", "r²SCAN": -0.2, "HSE06": -0.76, "DD-PBE0": -1.53, "HISS": -1.27, "HSE06, relaxed": -0.88}, {"member": "In:Ga:Zn = 3:1:1, cooled at 10 K/ps", "note": "Over 24 of 24 sites, with a standard error of about 0.07. It leaves out any site whose level is buried in the valence band in one of these methods, and so may be too shallow. At 19 of those 24 sites it rests on a form that is shallow in r²SCAN, with a filled level over the conduction edge or within 0.3 eV of it, and half or more of such forms ionised in a larger cell.", "r²SCAN": -0.07, "HSE06": -0.6, "DD-PBE0": -1.32, "HISS": -1.09, "HSE06, relaxed": -0.72}, {"member": "In:Ga:Zn = 4:1:1, cooled at 10 K/ps", "note": "Over 18 of 21 sites, with a standard error of about 0.08. It leaves out any site whose level is buried in the valence band in one of these methods, and so may be too shallow. At 13 of those 18 sites it rests on a form that is shallow in r²SCAN, with a filled level over the conduction edge or within 0.3 eV of it, and half or more of such forms ionised in a larger cell.", "r²SCAN": -0.11, "HSE06": -0.64, "DD-PBE0": -1.33, "HISS": -1.14, "HSE06, relaxed": -0.76}, {"member": "In:Ga:Zn = 10:1:1, cooled at 30 K/ps", "note": "Over 18 of 21 sites, with a standard error of about 0.08. It leaves out any site whose level is buried in the valence band in one of these methods, and so may be too shallow. At 14 of those 18 sites it rests on a form that is shallow in r²SCAN, with a filled level over the conduction edge or within 0.3 eV of it, and half or more of such forms ionised in a larger cell.", "r²SCAN": -0.07, "HSE06": -0.6, "DD-PBE0": -1.25, "HISS": -1.11, "HSE06, relaxed": -0.72}], "agreement": {"margin": 0.12, "all methods": {"on_each_member's_sign": {"agree": 3, "disagree": 0, "too_close_to_tell": 3}, "on_each_pair's_order": {"agree": 10, "disagree": 0, "too_close_to_tell": 5}}, "HSE06 against r²SCAN": {"on_each_member's_sign": {"agree": 3, "disagree": 0, "too_close_to_tell": 3}, "on_each_pair's_order": {"agree": 10, "disagree": 0, "too_close_to_tell": 5}, "mean_difference": -0.588, "mean_absolute_difference_as_percent_of_the_mean_size": 212.7, "mean_absolute_difference_in_changes_between_members_as_percent_of_their_mean_size": 29.9}, "DD-PBE0 against r²SCAN": {"on_each_member's_sign": {"agree": 3, "disagree": 0, "too_close_to_tell": 3}, "on_each_pair's_order": {"agree": 10, "disagree": 0, "too_close_to_tell": 5}, "mean_difference": -1.39, "mean_absolute_difference_as_percent_of_the_mean_size": 501.2, "mean_absolute_difference_in_changes_between_members_as_percent_of_their_mean_size": 87.1}, "HISS against r²SCAN": {"on_each_member's_sign": {"agree": 3, "disagree": 0, "too_close_to_tell": 3}, "on_each_pair's_order": {"agree": 10, "disagree": 0, "too_close_to_tell": 5}, "mean_difference": -1.11, "mean_absolute_difference_as_percent_of_the_mean_size": 402.4, "mean_absolute_difference_in_changes_between_members_as_percent_of_their_mean_size": 44.6}, "HSE06, relaxed against r²SCAN": {"on_each_member's_sign": {"agree": 3, "disagree": 0, "too_close_to_tell": 3}, "on_each_pair's_order": {"agree": 10, "disagree": 0, "too_close_to_tell": 5}, "mean_difference": -0.68, "mean_absolute_difference_as_percent_of_the_mean_size": 245.8, "mean_absolute_difference_in_changes_between_members_as_percent_of_their_mean_size": 14.5}}}, {"quantity": "the mean over sites of the energy of filling the same site's vacancy from H₂, from charge 0 to +1, for each H and with electrons at the conduction edge, in eV", "methods_and_checks": ["Plane-wave PAW DFT, in periodic amorphous cells of about 72 metal atoms that a learned potential quenched and r²SCAN relaxed. r²SCAN found the structures, and the hybrids are single points there. DD-PBE0 has 1/ε∞ of exact exchange, and HISS is a double range-separated hybrid. \"HSE06, relaxed\" is no single point, but has each structure converged again in HSE06. At each charge DFT relaxed starting structures about the site, and for a full shell that stayed there a learned potential proposed more. The lowest form at the site was taken, which needn't be the lowest in the cell. Where hops were searched, it then settled, step by step, into any lower minimum that it reaches with its electrons kept, either over less than 0.2 eV or, if that minimum is no hop away, by a way no higher than its lowest hop. Values are for the settled form unless they say otherwise. Only forms with the H on metal were searched, and a hydroxyl beside trapped electrons may lie lower. Further electrons count as the defect's if a metal within 4.2 Å of the H has a good share of them, so their trap may be a new bond beside it. Some starts at −1 moved metals or an O by 1 to 3 Å to make room for one, and how fast such a form arises is unknown. The learned potential followed up only the first round of those starts, and only where that gave a new or lower form. A formation energy has the Fermi level at the conduction edge, counts O from ½O₂ and H from ½H₂ at rest, and has Kumagai and Oba's correction for a charge's images. A level (q/q′) is the Fermi level at which those charges tie. Levels are counted from the same method's conduction edge in the perfect cell, with its atoms at rest, so a negative one is in the gap and a positive one in the band. A site that has no such form, as one that traps nothing, has no value. Two sites of a cell that give the same values, as where they lead to one form, count once. The methods share their sites, so they can agree on a difference that is only the sites' scatter, and the margin is only about one standard error of a difference. From each method's conduction edge, 29 levels lay on average 0.57 eV higher in r²SCAN than in the RPA with G₀W₀'s edge, and 0.40 higher in HSE06 (19 and 14% of G₀W₀'s gap). DD-PBE0's and HISS's differed from the RPA's by 2 and 5% of it (root mean squares), though their gaps are 17% wider. In a larger sample r²SCAN's offset from the RPA was about 60% greater in Ga₂O₃ than in In-rich films, and HSE06's 35% (from seven and eight levels), so both probably understate a fall in levels with Ga. Shallow forms may ionise in a larger cell, and are commonest in films with little Ga. We found no measured thermodynamic level or formation energy of this defect in an amorphous film, so those and their trends with composition are unchecked. In crystalline ZnO, r²SCAN makes H on an O site a shallow donor, as is observed. Five of hydrogen's harmonic wavenumbers in crystalline ZnO and In₂O₃ were 5.3% from measured ones in r²SCAN (root mean square, with the stretches' anharmonicity taken out), which just misses our bar of 5%. This defect's two were 8% low and 5% high. HSE06's gap of amorphous InGaZnO₄ is 21% under measured ones, and DD-PBE0's and HISS's are 8 to 9% over."], "members": [{"member": "In:Ga:Zn = 0:1:1, cooled at 10 K/ps", "note": "Over 22 of 24 sites, with a standard error of about 0.06.", "r²SCAN": -0.16, "HSE06": 0.15, "DD-PBE0": 0.61, "HISS": 0.36, "HSE06, relaxed": 0.17}, {"member": "In:Ga:Zn = 1:1:1, cooled at 10 K/ps", "note": "Over 43 of 48 sites, with a standard error of about 0.06.", "r²SCAN": -0.74, "HSE06": -0.52, "DD-PBE0": -0.16, "HISS": -0.39, "HSE06, relaxed": -0.49}, {"member": "In:Ga:Zn = 2:1:1, cooled at 10 K/ps", "note": "Over 23 of 24 sites, with a standard error of about 0.07.", "r²SCAN": -0.65, "HSE06": -0.45, "DD-PBE0": -0.11, "HISS": -0.27, "HSE06, relaxed": -0.41}, {"member": "In:Ga:Zn = 3:1:1, cooled at 10 K/ps", "note": "Over 22 of 24 sites, with a standard error of about 0.09.", "r²SCAN": -0.84, "HSE06": -0.65, "DD-PBE0": -0.34, "HISS": -0.52, "HSE06, relaxed": -0.6}, {"member": "In:Ga:Zn = 4:1:1, cooled at 10 K/ps", "note": "Over 12 of 21 sites, with a standard error of about 0.05.", "r²SCAN": -0.82, "HSE06": -0.6, "DD-PBE0": -0.3, "HISS": -0.42, "HSE06, relaxed": -0.54}, {"member": "In:Ga:Zn = 10:1:1, cooled at 30 K/ps", "note": "Over 15 of 21 sites, with a standard error of about 0.10.", "r²SCAN": -0.72, "HSE06": -0.59, "DD-PBE0": -0.3, "HISS": -0.48, "HSE06, relaxed": -0.53}], "agreement": {"margin": 0.14, "all methods": {"on_each_member's_sign": {"agree": 4, "disagree": 1, "too_close_to_tell": 1}, "on_each_pair's_order": {"agree": 6, "disagree": 0, "too_close_to_tell": 9}}, "HSE06 against r²SCAN": {"on_each_member's_sign": {"agree": 5, "disagree": 1}, "on_each_pair's_order": {"agree": 7, "disagree": 0, "too_close_to_tell": 8}, "mean_difference": 0.212, "mean_absolute_difference_as_percent_of_the_mean_size": 32.3, "mean_absolute_difference_in_changes_between_members_as_percent_of_their_mean_size": 25.7}, "DD-PBE0 against r²SCAN": {"on_each_member's_sign": {"agree": 4, "disagree": 1, "too_close_to_tell": 1}, "on_each_pair's_order": {"agree": 7, "disagree": 0, "too_close_to_tell": 8}, "mean_difference": 0.555, "mean_absolute_difference_as_percent_of_the_mean_size": 84.7, "mean_absolute_difference_in_changes_between_members_as_percent_of_their_mean_size": 51.1}, "HISS against r²SCAN": {"on_each_member's_sign": {"agree": 5, "disagree": 1}, "on_each_pair's_order": {"agree": 7, "disagree": 0, "too_close_to_tell": 8}, "mean_difference": 0.368, "mean_absolute_difference_as_percent_of_the_mean_size": 56.2, "mean_absolute_difference_in_changes_between_members_as_percent_of_their_mean_size": 42.5}, "HSE06, relaxed against r²SCAN": {"on_each_member's_sign": {"agree": 5, "disagree": 1}, "on_each_pair's_order": {"agree": 6, "disagree": 0, "too_close_to_tell": 9}, "mean_difference": 0.255, "mean_absolute_difference_as_percent_of_the_mean_size": 38.9, "mean_absolute_difference_in_changes_between_members_as_percent_of_their_mean_size": 21.1}}}, {"quantity": "the mean over sites of the energy of filling the same site's vacancy from H₂, from charge +2 to +1, for each H and with electrons at the conduction edge, in eV", "methods_and_checks": ["Plane-wave PAW DFT, in periodic amorphous cells of about 72 metal atoms that a learned potential quenched and r²SCAN relaxed. r²SCAN found the structures, and the hybrids are single points there. DD-PBE0 has 1/ε∞ of exact exchange, and HISS is a double range-separated hybrid. \"HSE06, relaxed\" is no single point, but has each structure converged again in HSE06. At each charge DFT relaxed starting structures about the site, and for a full shell that stayed there a learned potential proposed more. The lowest form at the site was taken, which needn't be the lowest in the cell. Where hops were searched, it then settled, step by step, into any lower minimum that it reaches with its electrons kept, either over less than 0.2 eV or, if that minimum is no hop away, by a way no higher than its lowest hop. Values are for the settled form unless they say otherwise. Only forms with the H on metal were searched, and a hydroxyl beside trapped electrons may lie lower. Further electrons count as the defect's if a metal within 4.2 Å of the H has a good share of them, so their trap may be a new bond beside it. Some starts at −1 moved metals or an O by 1 to 3 Å to make room for one, and how fast such a form arises is unknown. The learned potential followed up only the first round of those starts, and only where that gave a new or lower form. A formation energy has the Fermi level at the conduction edge, counts O from ½O₂ and H from ½H₂ at rest, and has Kumagai and Oba's correction for a charge's images. A level (q/q′) is the Fermi level at which those charges tie. Levels are counted from the same method's conduction edge in the perfect cell, with its atoms at rest, so a negative one is in the gap and a positive one in the band. A site that has no such form, as one that traps nothing, has no value. Two sites of a cell that give the same values, as where they lead to one form, count once. The methods share their sites, so they can agree on a difference that is only the sites' scatter, and the margin is only about one standard error of a difference. From each method's conduction edge, 29 levels lay on average 0.57 eV higher in r²SCAN than in the RPA with G₀W₀'s edge, and 0.40 higher in HSE06 (19 and 14% of G₀W₀'s gap). DD-PBE0's and HISS's differed from the RPA's by 2 and 5% of it (root mean squares), though their gaps are 17% wider. In a larger sample r²SCAN's offset from the RPA was about 60% greater in Ga₂O₃ than in In-rich films, and HSE06's 35% (from seven and eight levels), so both probably understate a fall in levels with Ga. Shallow forms may ionise in a larger cell, and are commonest in films with little Ga. We found no measured thermodynamic level or formation energy of this defect in an amorphous film, so those and their trends with composition are unchecked. In crystalline ZnO, r²SCAN makes H on an O site a shallow donor, as is observed. Five of hydrogen's harmonic wavenumbers in crystalline ZnO and In₂O₃ were 5.3% from measured ones in r²SCAN (root mean square, with the stretches' anharmonicity taken out), which just misses our bar of 5%. This defect's two were 8% low and 5% high. HSE06's gap of amorphous InGaZnO₄ is 21% under measured ones, and DD-PBE0's and HISS's are 8 to 9% over."], "members": [{"member": "In:Ga:Zn = 0:1:1, cooled at 10 K/ps", "note": "Over 21 of 24 sites, with a standard error of about 0.14.", "r²SCAN": -0.88, "HSE06": -1.12, "DD-PBE0": -1.67, "HISS": -1.54, "HSE06, relaxed": -1.13}, {"member": "In:Ga:Zn = 1:1:1, cooled at 10 K/ps", "note": "Over 40 of 48 sites, with a standard error of about 0.07.", "r²SCAN": -0.31, "HSE06": -0.48, "DD-PBE0": -0.91, "HISS": -0.95, "HSE06, relaxed": -0.51}, {"member": "In:Ga:Zn = 2:1:1, cooled at 10 K/ps", "note": "Over 23 of 24 sites, with a standard error of about 0.08.", "r²SCAN": -0.27, "HSE06": -0.45, "DD-PBE0": -0.84, "HISS": -0.93, "HSE06, relaxed": -0.48}, {"member": "In:Ga:Zn = 3:1:1, cooled at 10 K/ps", "note": "Over 20 of 24 sites, with a standard error of about 0.10.", "r²SCAN": -0.01, "HSE06": -0.14, "DD-PBE0": -0.5, "HISS": -0.58, "HSE06, relaxed": -0.17}, {"member": "In:Ga:Zn = 4:1:1, cooled at 10 K/ps", "note": "Over 17 of 21 sites, with a standard error of about 0.11.", "r²SCAN": 0.26, "HSE06": 0.12, "DD-PBE0": -0.22, "HISS": -0.31, "HSE06, relaxed": 0.08}, {"member": "In:Ga:Zn = 10:1:1, cooled at 30 K/ps", "note": "Over 14 of 21 sites, with a standard error of about 0.09.", "r²SCAN": 0.09, "HSE06": -0.04, "DD-PBE0": -0.35, "HISS": -0.53, "HSE06, relaxed": -0.07}], "agreement": {"margin": 0.2, "all methods": {"on_each_member's_sign": {"agree": 3, "disagree": 1, "too_close_to_tell": 2}, "on_each_pair's_order": {"agree": 12, "disagree": 0, "too_close_to_tell": 3}}, "HSE06 against r²SCAN": {"on_each_member's_sign": {"agree": 3, "disagree": 0, "too_close_to_tell": 3}, "on_each_pair's_order": {"agree": 12, "disagree": 0, "too_close_to_tell": 3}, "mean_difference": -0.165, "mean_absolute_difference_as_percent_of_the_mean_size": 54.4, "mean_absolute_difference_in_changes_between_members_as_percent_of_their_mean_size": 10.2}, "DD-PBE0 against r²SCAN": {"on_each_member's_sign": {"agree": 3, "disagree": 1, "too_close_to_tell": 2}, "on_each_pair's_order": {"agree": 12, "disagree": 0, "too_close_to_tell": 3}, "mean_difference": -0.562, "mean_absolute_difference_as_percent_of_the_mean_size": 185.2, "mean_absolute_difference_in_changes_between_members_as_percent_of_their_mean_size": 30.6}, "HISS against r²SCAN": {"on_each_member's_sign": {"agree": 3, "disagree": 1, "too_close_to_tell": 2}, "on_each_pair's_order": {"agree": 12, "disagree": 0, "too_close_to_tell": 3}, "mean_difference": -0.62, "mean_absolute_difference_as_percent_of_the_mean_size": 204.4, "mean_absolute_difference_in_changes_between_members_as_percent_of_their_mean_size": 10.3}, "HSE06, relaxed against r²SCAN": {"on_each_member's_sign": {"agree": 3, "disagree": 0, "too_close_to_tell": 3}, "on_each_pair's_order": {"agree": 12, "disagree": 0, "too_close_to_tell": 3}, "mean_difference": -0.193, "mean_absolute_difference_as_percent_of_the_mean_size": 63.7, "mean_absolute_difference_in_changes_between_members_as_percent_of_their_mean_size": 8.7}}}, {"quantity": "the mean over sites of the barrier of the lowest hop found at charge +1 (from H on metal to a hydroxyl), in eV", "methods_and_checks": ["Plane-wave PAW DFT, in periodic amorphous cells of about 72 metal atoms that a learned potential quenched and r²SCAN relaxed. r²SCAN found the structures, and the hybrids are single points there. DD-PBE0 has 1/ε∞ of exact exchange, and HISS is a double range-separated hybrid. \"HSE06, relaxed\" is no single point, but has each structure converged again in HSE06. At each charge DFT relaxed starting structures about the site, and for a full shell that stayed there a learned potential proposed more. The lowest form at the site was taken, which needn't be the lowest in the cell. Where hops were searched, it then settled, step by step, into any lower minimum that it reaches with its electrons kept, either over less than 0.2 eV or, if that minimum is no hop away, by a way no higher than its lowest hop. Values are for the settled form unless they say otherwise. Only forms with the H on metal were searched, and a hydroxyl beside trapped electrons may lie lower. Further electrons count as the defect's if a metal within 4.2 Å of the H has a good share of them, so their trap may be a new bond beside it. Some starts at −1 moved metals or an O by 1 to 3 Å to make room for one, and how fast such a form arises is unknown. The learned potential followed up only the first round of those starts, and only where that gave a new or lower form. A hop moves an O or H by over 1.5 Å to another site, or changes what an H is bonded to. It keeps any trapped electrons at every minimum and saddle on its way, and in r²SCAN has a barrier back of at least 0.15 eV. Its barrier is r²SCAN's highest saddle over the start, with no zero-point energy or correction for images. Where it has several, those within 0.1 eV of that one were tested too, and some lower ones, as where its prefactor is large. Its rate adds the waiting time over any of them that lengthens the wait by a quarter or more in some method. An untested one may still be the slowest. A rate is along that one way, and counts no time in any minimum but the start. A hop's end may fall further. A single hop may be undone, so these aren't the activation energies of diffusion. A hop is a site's lowest of its sort in r²SCAN, even where the defect would sooner ionise. A site has no value where none of that sort was converged, and may have none where its search suggests a lower one, so those that have one needn't be typical. Nor has it one in a method in which the hop is shallow, with a filled level at its start or a counted saddle over the conduction edge or within 0.3 eV of it. Two sites of a cell that give the same values, as where they lead to one form, count once. The methods share their sites, so they can agree on a difference that is only the sites' scatter, and the margin is only about one standard error of a difference. Against the RPA at the same structures, 36 barriers of defects with H were on average 12% lower in r²SCAN, and 7 to 8% in HSE06 and DD-PBE0, while HISS's scattered by 12%. For 24 of bare vacancies, the root mean square difference was 5% in HSE06 and DD-PBE0, 10% in r²SCAN and 14% in HISS. Converged again in cells eight times as large, in r²SCAN at the lower cutoff, 61 barriers moved by 0.10 eV (root mean square; 12% of their mean), and most where the defect rearranges the film widely. Nine more had saddles whose filled level lay over r²SCAN's conduction edge or within 0.3 eV of it, and at least four of those ionised. Even with their electrons kept at the defect, the nine fell by 25% on average (17% in HSE06 at those structures), and two by over 75%. We found no measured barrier or rate that is known to be this defect's, so these values are unchecked. Models of films' anneals and transistors' drift that were built on like calculations have missed their tests against measurements."], "members": [{"member": "In:Ga:Zn = 0:1:1, cooled at 10 K/ps", "note": "Over 24 of 24 sites, with a standard error of about 0.06.", "r²SCAN": 1.39, "HSE06": 1.46, "DD-PBE0": 1.55, "HISS": 1.73, "HSE06, relaxed": 1.46}, {"member": "In:Ga:Zn = 1:1:1, cooled at 10 K/ps", "note": "Over 42 of 48 sites, with a standard error of about 0.04. In r²SCAN the defect would probably ionise first at 6 of them.", "r²SCAN": 1.26, "HSE06": 1.32, "DD-PBE0": 1.36, "HISS": 1.54, "HSE06, relaxed": 1.32}, {"member": "In:Ga:Zn = 2:1:1, cooled at 10 K/ps", "note": "Over 23 of 24 sites, with a standard error of about 0.06.", "r²SCAN": 1.17, "HSE06": 1.23, "DD-PBE0": 1.27, "HISS": 1.46, "HSE06, relaxed": 1.23}, {"member": "In:Ga:Zn = 3:1:1, cooled at 10 K/ps", "note": "Over 20 of 24 sites, with a standard error of about 0.09. In r²SCAN the defect would probably ionise first at 1 of them.", "r²SCAN": 1.08, "HSE06": 1.14, "DD-PBE0": 1.17, "HISS": 1.39, "HSE06, relaxed": 1.14}, {"member": "In:Ga:Zn = 4:1:1, cooled at 10 K/ps", "note": "Over 17 of 21 sites, with a standard error of about 0.06. In r²SCAN the defect would probably ionise first at 3 of them.", "r²SCAN": 1.14, "HSE06": 1.2, "DD-PBE0": 1.22, "HISS": 1.43, "HSE06, relaxed": 1.2}, {"member": "In:Ga:Zn = 10:1:1, cooled at 30 K/ps", "note": "Over 17 of 21 sites, with a standard error of about 0.07. In r²SCAN the defect would probably ionise first at 2 of them.", "r²SCAN": 1.07, "HSE06": 1.1, "DD-PBE0": 1.11, "HISS": 1.3, "HSE06, relaxed": 1.09}], "agreement": {"margin": 0.12, "all methods": {"on_each_member's_sign": {"agree": 6, "disagree": 0}, "on_each_pair's_order": {"agree": 7, "disagree": 0, "too_close_to_tell": 8}}, "HSE06 against r²SCAN": {"on_each_member's_sign": {"agree": 6, "disagree": 0}, "on_each_pair's_order": {"agree": 7, "disagree": 0, "too_close_to_tell": 8}, "mean_difference": 0.0567, "mean_absolute_difference_as_percent_of_the_mean_size": 4.8, "mean_absolute_difference_in_changes_between_members_as_percent_of_their_mean_size": 9.2}, "DD-PBE0 against r²SCAN": {"on_each_member's_sign": {"agree": 6, "disagree": 0}, "on_each_pair's_order": {"agree": 7, "disagree": 0, "too_close_to_tell": 8}, "mean_difference": 0.095, "mean_absolute_difference_as_percent_of_the_mean_size": 8.0, "mean_absolute_difference_in_changes_between_members_as_percent_of_their_mean_size": 30.9}, "HISS against r²SCAN": {"on_each_member's_sign": {"agree": 6, "disagree": 0}, "on_each_pair's_order": {"agree": 7, "disagree": 0, "too_close_to_tell": 8}, "mean_difference": 0.29, "mean_absolute_difference_as_percent_of_the_mean_size": 24.5, "mean_absolute_difference_in_changes_between_members_as_percent_of_their_mean_size": 29.5}, "HSE06, relaxed against r²SCAN": {"on_each_member's_sign": {"agree": 6, "disagree": 0}, "on_each_pair's_order": {"agree": 7, "disagree": 0, "too_close_to_tell": 8}, "mean_difference": 0.055, "mean_absolute_difference_as_percent_of_the_mean_size": 4.6, "mean_absolute_difference_in_changes_between_members_as_percent_of_their_mean_size": 11.5}}}, {"quantity": "the mean over sites of log10 of the rate per second of the lowest hop found at charge +1 (from H on metal to a hydroxyl), at 400 °C", "methods_and_checks": ["Plane-wave PAW DFT, in periodic amorphous cells of about 72 metal atoms that a learned potential quenched and r²SCAN relaxed. r²SCAN found the structures, and the hybrids are single points there. DD-PBE0 has 1/ε∞ of exact exchange, and HISS is a double range-separated hybrid. \"HSE06, relaxed\" is no single point, but has each structure converged again in HSE06. At each charge DFT relaxed starting structures about the site, and for a full shell that stayed there a learned potential proposed more. The lowest form at the site was taken, which needn't be the lowest in the cell. Where hops were searched, it then settled, step by step, into any lower minimum that it reaches with its electrons kept, either over less than 0.2 eV or, if that minimum is no hop away, by a way no higher than its lowest hop. Values are for the settled form unless they say otherwise. Only forms with the H on metal were searched, and a hydroxyl beside trapped electrons may lie lower. Further electrons count as the defect's if a metal within 4.2 Å of the H has a good share of them, so their trap may be a new bond beside it. Some starts at −1 moved metals or an O by 1 to 3 Å to make room for one, and how fast such a form arises is unknown. The learned potential followed up only the first round of those starts, and only where that gave a new or lower form. A hop moves an O or H by over 1.5 Å to another site, or changes what an H is bonded to. It keeps any trapped electrons at every minimum and saddle on its way, and in r²SCAN has a barrier back of at least 0.15 eV. Its barrier is r²SCAN's highest saddle over the start, with no zero-point energy or correction for images. Where it has several, those within 0.1 eV of that one were tested too, and some lower ones, as where its prefactor is large. Its rate adds the waiting time over any of them that lengthens the wait by a quarter or more in some method. An untested one may still be the slowest. A rate is along that one way, and counts no time in any minimum but the start. A hop's end may fall further. A single hop may be undone, so these aren't the activation energies of diffusion. A hop is a site's lowest of its sort in r²SCAN, even where the defect would sooner ionise. A site has no value where none of that sort was converged, and may have none where its search suggests a lower one, so those that have one needn't be typical. Nor has it one in a method in which the hop is shallow, with a filled level at its start or a counted saddle over the conduction edge or within 0.3 eV of it. Rates are from harmonic transition-state theory with quantum modes and no thermal expansion, times Skodje and Truhlar's tunnelling factor for a parabolic barrier. A prefactor is one saddle's rate divided by exp(−barrier/kT), so it includes the zero-point energy, which the barrier leaves out. Every method's rate has r²SCAN's prefactor, in which any other mode within 15 cm⁻¹ of zero counts as 15. Two sites of a cell that give the same values, as where they lead to one form, count once. The methods share their sites, so they can agree on a difference that is only the sites' scatter, and the margin is only about one standard error of a difference. Against the RPA at the same structures, 36 barriers of defects with H were on average 12% lower in r²SCAN, and 7 to 8% in HSE06 and DD-PBE0, while HISS's scattered by 12%. For 24 of bare vacancies, the root mean square difference was 5% in HSE06 and DD-PBE0, 10% in r²SCAN and 14% in HISS. Converged again in cells eight times as large, in r²SCAN at the lower cutoff, 61 barriers moved by 0.10 eV (root mean square; 12% of their mean), and most where the defect rearranges the film widely. Nine more had saddles whose filled level lay over r²SCAN's conduction edge or within 0.3 eV of it, and at least four of those ionised. Even with their electrons kept at the defect, the nine fell by 25% on average (17% in HSE06 at those structures), and two by over 75%. We found no measured barrier or rate that is known to be this defect's, so these values are unchecked. Models of films' anneals and transistors' drift that were built on like calculations have missed their tests against measurements."], "members": [{"member": "In:Ga:Zn = 0:1:1, cooled at 10 K/ps", "note": "Over 24 of 24 sites, with a standard error of about 0.38.", "r²SCAN": 3.8, "HSE06": 3.2, "DD-PBE0": 2.6, "HISS": 1.3, "HSE06, relaxed": 3.2}, {"member": "In:Ga:Zn = 1:1:1, cooled at 10 K/ps", "note": "Over 42 of 48 sites, with a standard error of about 0.29. In r²SCAN the defect would probably ionise first at 6 of them.", "r²SCAN": 4.4, "HSE06": 4.0, "DD-PBE0": 3.7, "HISS": 2.4, "HSE06, relaxed": 4.0}, {"member": "In:Ga:Zn = 2:1:1, cooled at 10 K/ps", "note": "Over 23 of 24 sites, with a standard error of about 0.42.", "r²SCAN": 5.0, "HSE06": 4.5, "DD-PBE0": 4.3, "HISS": 2.8, "HSE06, relaxed": 4.5}, {"member": "In:Ga:Zn = 3:1:1, cooled at 10 K/ps", "note": "Over 20 of 24 sites, with a standard error of about 0.61. In r²SCAN the defect would probably ionise first at 1 of them.", "r²SCAN": 6.0, "HSE06": 5.5, "DD-PBE0": 5.3, "HISS": 3.6, "HSE06, relaxed": 5.5}, {"member": "In:Ga:Zn = 4:1:1, cooled at 10 K/ps", "note": "Over 17 of 21 sites, with a standard error of about 0.44. In r²SCAN the defect would probably ionise first at 3 of them.", "r²SCAN": 5.3, "HSE06": 4.8, "DD-PBE0": 4.7, "HISS": 3.1, "HSE06, relaxed": 4.9}, {"member": "In:Ga:Zn = 10:1:1, cooled at 30 K/ps", "note": "Over 17 of 21 sites, with a standard error of about 0.54. In r²SCAN the defect would probably ionise first at 2 of them.", "r²SCAN": 5.8, "HSE06": 5.6, "DD-PBE0": 5.5, "HISS": 4.0, "HSE06, relaxed": 5.6}], "agreement": {"margin": 0.87, "all methods": {"on_each_member's_sign": {"agree": 6, "disagree": 0}, "on_each_pair's_order": {"agree": 6, "disagree": 0, "too_close_to_tell": 9}}, "HSE06 against r²SCAN": {"on_each_member's_sign": {"agree": 6, "disagree": 0}, "on_each_pair's_order": {"agree": 7, "disagree": 0, "too_close_to_tell": 8}, "mean_difference": -0.45, "mean_absolute_difference_as_percent_of_the_mean_size": 8.9, "mean_absolute_difference_in_changes_between_members_as_percent_of_their_mean_size": 14.8}, "DD-PBE0 against r²SCAN": {"on_each_member's_sign": {"agree": 6, "disagree": 0}, "on_each_pair's_order": {"agree": 8, "disagree": 0, "too_close_to_tell": 7}, "mean_difference": -0.7, "mean_absolute_difference_as_percent_of_the_mean_size": 13.9, "mean_absolute_difference_in_changes_between_members_as_percent_of_their_mean_size": 31.0}, "HISS against r²SCAN": {"on_each_member's_sign": {"agree": 6, "disagree": 0}, "on_each_pair's_order": {"agree": 6, "disagree": 0, "too_close_to_tell": 9}, "mean_difference": -2.18, "mean_absolute_difference_as_percent_of_the_mean_size": 43.2, "mean_absolute_difference_in_changes_between_members_as_percent_of_their_mean_size": 30.3}, "HSE06, relaxed against r²SCAN": {"on_each_member's_sign": {"agree": 6, "disagree": 0}, "on_each_pair's_order": {"agree": 8, "disagree": 0, "too_close_to_tell": 7}, "mean_difference": -0.433, "mean_absolute_difference_as_percent_of_the_mean_size": 8.6, "mean_absolute_difference_in_changes_between_members_as_percent_of_their_mean_size": 15.5}}}, {"quantity": "the mean over sites of the barrier of the lowest hop found at charge +1 (H moves among the metals), in eV", "methods_and_checks": ["Plane-wave PAW DFT, in periodic amorphous cells of about 72 metal atoms that a learned potential quenched and r²SCAN relaxed. r²SCAN found the structures, and the hybrids are single points there. DD-PBE0 has 1/ε∞ of exact exchange, and HISS is a double range-separated hybrid. \"HSE06, relaxed\" is no single point, but has each structure converged again in HSE06. At each charge DFT relaxed starting structures about the site, and for a full shell that stayed there a learned potential proposed more. The lowest form at the site was taken, which needn't be the lowest in the cell. Where hops were searched, it then settled, step by step, into any lower minimum that it reaches with its electrons kept, either over less than 0.2 eV or, if that minimum is no hop away, by a way no higher than its lowest hop. Values are for the settled form unless they say otherwise. Only forms with the H on metal were searched, and a hydroxyl beside trapped electrons may lie lower. Further electrons count as the defect's if a metal within 4.2 Å of the H has a good share of them, so their trap may be a new bond beside it. Some starts at −1 moved metals or an O by 1 to 3 Å to make room for one, and how fast such a form arises is unknown. The learned potential followed up only the first round of those starts, and only where that gave a new or lower form. A hop moves an O or H by over 1.5 Å to another site, or changes what an H is bonded to. It keeps any trapped electrons at every minimum and saddle on its way, and in r²SCAN has a barrier back of at least 0.15 eV. Its barrier is r²SCAN's highest saddle over the start, with no zero-point energy or correction for images. Where it has several, those within 0.1 eV of that one were tested too, and some lower ones, as where its prefactor is large. Its rate adds the waiting time over any of them that lengthens the wait by a quarter or more in some method. An untested one may still be the slowest. A rate is along that one way, and counts no time in any minimum but the start. A hop's end may fall further. A single hop may be undone, so these aren't the activation energies of diffusion. A hop is a site's lowest of its sort in r²SCAN, even where the defect would sooner ionise. A site has no value where none of that sort was converged, and may have none where its search suggests a lower one, so those that have one needn't be typical. Nor has it one in a method in which the hop is shallow, with a filled level at its start or a counted saddle over the conduction edge or within 0.3 eV of it. Two sites of a cell that give the same values, as where they lead to one form, count once. The methods share their sites, so they can agree on a difference that is only the sites' scatter, and the margin is only about one standard error of a difference. Against the RPA at the same structures, 36 barriers of defects with H were on average 12% lower in r²SCAN, and 7 to 8% in HSE06 and DD-PBE0, while HISS's scattered by 12%. For 24 of bare vacancies, the root mean square difference was 5% in HSE06 and DD-PBE0, 10% in r²SCAN and 14% in HISS. Converged again in cells eight times as large, in r²SCAN at the lower cutoff, 61 barriers moved by 0.10 eV (root mean square; 12% of their mean), and most where the defect rearranges the film widely. Nine more had saddles whose filled level lay over r²SCAN's conduction edge or within 0.3 eV of it, and at least four of those ionised. Even with their electrons kept at the defect, the nine fell by 25% on average (17% in HSE06 at those structures), and two by over 75%. We found no measured barrier or rate that is known to be this defect's, so these values are unchecked. Models of films' anneals and transistors' drift that were built on like calculations have missed their tests against measurements."], "members": [{"member": "In:Ga:Zn = 0:1:1, cooled at 10 K/ps", "note": "Over 22 of 24 sites, with a standard error of about 0.18.", "r²SCAN": 1.86, "HSE06": 1.92, "DD-PBE0": 1.95, "HISS": 2.05, "HSE06, relaxed": 1.92}, {"member": "In:Ga:Zn = 1:1:1, cooled at 10 K/ps", "note": "Over 31 of 48 sites, with a standard error of about 0.13. In r²SCAN the defect would probably ionise first at 3 of them.", "r²SCAN": 1.77, "HSE06": 1.81, "DD-PBE0": 1.82, "HISS": 1.91, "HSE06, relaxed": 1.8}, {"member": "In:Ga:Zn = 2:1:1, cooled at 10 K/ps", "note": "Over 14 of 24 sites, with a standard error of about 0.16.", "r²SCAN": 1.66, "HSE06": 1.69, "DD-PBE0": 1.7, "HISS": 1.8, "HSE06, relaxed": 1.68}, {"member": "In:Ga:Zn = 3:1:1, cooled at 10 K/ps", "note": "Over 20 of 24 sites, with a standard error of about 0.15. In r²SCAN the defect would probably ionise first at 2 of them.", "r²SCAN": 1.37, "HSE06": 1.39, "DD-PBE0": 1.4, "HISS": 1.47, "HSE06, relaxed": 1.39}, {"member": "In:Ga:Zn = 4:1:1, cooled at 10 K/ps", "note": "Over 19 of 21 sites, with a standard error of about 0.18. In r²SCAN the defect would probably ionise first at 3 of them.", "r²SCAN": 1.5, "HSE06": 1.54, "DD-PBE0": 1.55, "HISS": 1.65, "HSE06, relaxed": 1.54}, {"member": "In:Ga:Zn = 10:1:1, cooled at 30 K/ps", "note": "Over 14 of 21 sites, with a standard error of about 0.14. In r²SCAN the defect would probably ionise first at 2 of them.", "r²SCAN": 1.6, "HSE06": 1.61, "DD-PBE0": 1.61, "HISS": 1.72}], "agreement": {"margin": 0.25, "all methods": {"on_each_member's_sign": {"agree": 6, "disagree": 0}, "on_each_pair's_order": {"agree": 6, "disagree": 0, "too_close_to_tell": 9}}, "HSE06 against r²SCAN": {"on_each_member's_sign": {"agree": 6, "disagree": 0}, "on_each_pair's_order": {"agree": 6, "disagree": 0, "too_close_to_tell": 9}, "mean_difference": 0.0333, "mean_absolute_difference_as_percent_of_the_mean_size": 2.0, "mean_absolute_difference_in_changes_between_members_as_percent_of_their_mean_size": null}, "DD-PBE0 against r²SCAN": {"on_each_member's_sign": {"agree": 6, "disagree": 0}, "on_each_pair's_order": {"agree": 6, "disagree": 0, "too_close_to_tell": 9}, "mean_difference": 0.045, "mean_absolute_difference_as_percent_of_the_mean_size": 2.8, "mean_absolute_difference_in_changes_between_members_as_percent_of_their_mean_size": null}, "HISS against r²SCAN": {"on_each_member's_sign": {"agree": 6, "disagree": 0}, "on_each_pair's_order": {"agree": 6, "disagree": 0, "too_close_to_tell": 9}, "mean_difference": 0.14, "mean_absolute_difference_as_percent_of_the_mean_size": 8.6, "mean_absolute_difference_in_changes_between_members_as_percent_of_their_mean_size": null}, "HSE06, relaxed against r²SCAN": {"on_each_member's_sign": {"agree": 5, "disagree": 0}, "on_each_pair's_order": {"agree": 5, "disagree": 0, "too_close_to_tell": 5}, "mean_difference": 0.034, "mean_absolute_difference_as_percent_of_the_mean_size": 2.1, "mean_absolute_difference_in_changes_between_members_as_percent_of_their_mean_size": null}}}, {"quantity": "the mean over sites of log10 of the rate per second of the lowest hop found at charge +1 (H moves among the metals), at 400 °C", "methods_and_checks": ["Plane-wave PAW DFT, in periodic amorphous cells of about 72 metal atoms that a learned potential quenched and r²SCAN relaxed. r²SCAN found the structures, and the hybrids are single points there. DD-PBE0 has 1/ε∞ of exact exchange, and HISS is a double range-separated hybrid. \"HSE06, relaxed\" is no single point, but has each structure converged again in HSE06. At each charge DFT relaxed starting structures about the site, and for a full shell that stayed there a learned potential proposed more. The lowest form at the site was taken, which needn't be the lowest in the cell. Where hops were searched, it then settled, step by step, into any lower minimum that it reaches with its electrons kept, either over less than 0.2 eV or, if that minimum is no hop away, by a way no higher than its lowest hop. Values are for the settled form unless they say otherwise. Only forms with the H on metal were searched, and a hydroxyl beside trapped electrons may lie lower. Further electrons count as the defect's if a metal within 4.2 Å of the H has a good share of them, so their trap may be a new bond beside it. Some starts at −1 moved metals or an O by 1 to 3 Å to make room for one, and how fast such a form arises is unknown. The learned potential followed up only the first round of those starts, and only where that gave a new or lower form. A hop moves an O or H by over 1.5 Å to another site, or changes what an H is bonded to. It keeps any trapped electrons at every minimum and saddle on its way, and in r²SCAN has a barrier back of at least 0.15 eV. Its barrier is r²SCAN's highest saddle over the start, with no zero-point energy or correction for images. Where it has several, those within 0.1 eV of that one were tested too, and some lower ones, as where its prefactor is large. Its rate adds the waiting time over any of them that lengthens the wait by a quarter or more in some method. An untested one may still be the slowest. A rate is along that one way, and counts no time in any minimum but the start. A hop's end may fall further. A single hop may be undone, so these aren't the activation energies of diffusion. A hop is a site's lowest of its sort in r²SCAN, even where the defect would sooner ionise. A site has no value where none of that sort was converged, and may have none where its search suggests a lower one, so those that have one needn't be typical. Nor has it one in a method in which the hop is shallow, with a filled level at its start or a counted saddle over the conduction edge or within 0.3 eV of it. Rates are from harmonic transition-state theory with quantum modes and no thermal expansion, times Skodje and Truhlar's tunnelling factor for a parabolic barrier. A prefactor is one saddle's rate divided by exp(−barrier/kT), so it includes the zero-point energy, which the barrier leaves out. Every method's rate has r²SCAN's prefactor, in which any other mode within 15 cm⁻¹ of zero counts as 15. Two sites of a cell that give the same values, as where they lead to one form, count once. The methods share their sites, so they can agree on a difference that is only the sites' scatter, and the margin is only about one standard error of a difference. Against the RPA at the same structures, 36 barriers of defects with H were on average 12% lower in r²SCAN, and 7 to 8% in HSE06 and DD-PBE0, while HISS's scattered by 12%. For 24 of bare vacancies, the root mean square difference was 5% in HSE06 and DD-PBE0, 10% in r²SCAN and 14% in HISS. Converged again in cells eight times as large, in r²SCAN at the lower cutoff, 61 barriers moved by 0.10 eV (root mean square; 12% of their mean), and most where the defect rearranges the film widely. Nine more had saddles whose filled level lay over r²SCAN's conduction edge or within 0.3 eV of it, and at least four of those ionised. Even with their electrons kept at the defect, the nine fell by 25% on average (17% in HSE06 at those structures), and two by over 75%. We found no measured barrier or rate that is known to be this defect's, so these values are unchecked. Models of films' anneals and transistors' drift that were built on like calculations have missed their tests against measurements."], "members": [{"member": "In:Ga:Zn = 0:1:1, cooled at 10 K/ps", "note": "Over 21 of 24 sites, with a standard error of about 1.22.", "r²SCAN": -0.3, "HSE06": -0.7, "DD-PBE0": -0.8, "HISS": -1.5, "HSE06, relaxed": -0.7}, {"member": "In:Ga:Zn = 1:1:1, cooled at 10 K/ps", "note": "Over 31 of 48 sites, with a standard error of about 0.94. In r²SCAN the defect would probably ionise first at 3 of them.", "r²SCAN": 0.0, "HSE06": -0.3, "DD-PBE0": -0.4, "HISS": -1.1, "HSE06, relaxed": -0.2}, {"member": "In:Ga:Zn = 2:1:1, cooled at 10 K/ps", "note": "Over 14 of 24 sites, with a standard error of about 1.09.", "r²SCAN": 0.9, "HSE06": 0.6, "DD-PBE0": 0.6, "HISS": -0.2, "HSE06, relaxed": 0.7}, {"member": "In:Ga:Zn = 3:1:1, cooled at 10 K/ps", "note": "Over 20 of 24 sites, with a standard error of about 1.07. In r²SCAN the defect would probably ionise first at 2 of them.", "r²SCAN": 3.0, "HSE06": 2.9, "DD-PBE0": 2.8, "HISS": 2.2, "HSE06, relaxed": 2.9}, {"member": "In:Ga:Zn = 4:1:1, cooled at 10 K/ps", "note": "Over 19 of 21 sites, with a standard error of about 1.25. In r²SCAN the defect would probably ionise first at 3 of them.", "r²SCAN": 2.3, "HSE06": 1.9, "DD-PBE0": 1.9, "HISS": 1.1, "HSE06, relaxed": 2.0}, {"member": "In:Ga:Zn = 10:1:1, cooled at 30 K/ps", "note": "Over 14 of 21 sites, with a standard error of about 1.08. In r²SCAN the defect would probably ionise first at 2 of them.", "r²SCAN": 1.5, "HSE06": 1.5, "DD-PBE0": 1.4, "HISS": 0.6}], "agreement": {"margin": 1.77, "all methods": {"on_each_member's_sign": {"agree": 1, "disagree": 0, "too_close_to_tell": 5}, "on_each_pair's_order": {"agree": 6, "disagree": 0, "too_close_to_tell": 9}}, "HSE06 against r²SCAN": {"on_each_member's_sign": {"agree": 2, "disagree": 0, "too_close_to_tell": 4}, "on_each_pair's_order": {"agree": 6, "disagree": 0, "too_close_to_tell": 9}, "mean_difference": -0.25, "mean_absolute_difference_as_percent_of_the_mean_size": null, "mean_absolute_difference_in_changes_between_members_as_percent_of_their_mean_size": null}, "DD-PBE0 against r²SCAN": {"on_each_member's_sign": {"agree": 2, "disagree": 0, "too_close_to_tell": 4}, "on_each_pair's_order": {"agree": 6, "disagree": 0, "too_close_to_tell": 9}, "mean_difference": -0.317, "mean_absolute_difference_as_percent_of_the_mean_size": null, "mean_absolute_difference_in_changes_between_members_as_percent_of_their_mean_size": null}, "HISS against r²SCAN": {"on_each_member's_sign": {"agree": 1, "disagree": 0, "too_close_to_tell": 5}, "on_each_pair's_order": {"agree": 6, "disagree": 0, "too_close_to_tell": 9}, "mean_difference": -1.05, "mean_absolute_difference_as_percent_of_the_mean_size": null, "mean_absolute_difference_in_changes_between_members_as_percent_of_their_mean_size": null}, "HSE06, relaxed against r²SCAN": {"on_each_member's_sign": {"agree": 2, "disagree": 0, "too_close_to_tell": 3}, "on_each_pair's_order": {"agree": 5, "disagree": 0, "too_close_to_tell": 5}, "mean_difference": -0.24, "mean_absolute_difference_as_percent_of_the_mean_size": null, "mean_absolute_difference_in_changes_between_members_as_percent_of_their_mean_size": 7.9}}}]}